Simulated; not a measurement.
{"formula": "Ra2NiSb2", "space_group": "C2/m", "property": "electric field gradients and quadrupole couplings", "method": {"name": "r²SCAN+rVV10", "program": "our DFT code", "known_error": "In our tests on 74 crystals, 83 quadrupole couplings of various elements lay typically 10% from the measured ones, and within 25% four times in five, though small ones can be far off."}, "notes": ["The gradients are for atoms at rest. Vzz is the tensor's principal value of largest size. A coupling is the size of eQVzz/h, for the isotope's tabulated quadrupole moment Q (Stone, IAEA, INDC(NDS)-0833, 2021). A site's number counts its element's sites in the structure's order.", "Spin–orbit coupling is left out, which can move the gradients at and beside Sb. In our tests it moved some heavy elements' by next to nothing, and Bi's in Bi₂Se₃ by over half.", "The gradient at Ni is less sure than the known error says. In our repeats of gradients over 0.3 × 10²¹ V/m² that passed our other checks, our DFT code's and VASP's sizes differed by over a quarter at 17 of 48 sites of Ni and 12 of 44 of Ir, against 4% of all others.", "We haven't compared a gradient at Ra1 and Ra2 with measurement, so the known error doesn't cover it.", "The remaining notes are on the crystal's structure and ground state.", "Nearly all the compounds of Ra from which the hull is built are copies of like elements' compounds, so a missing competing phase is likelier than usual."], "caution": "Some of these results are doubtful; see the notes after them.", "structure": {"cell": {"a": 12.963, "b": 4.474, "c": 12.41, "beta": 107.49}, "sites": [["Ra", "4i", 0.0875, 0, 0.4004], ["Ra", "4i", 0.3105, 0, 0.8687], ["Ni", "4i", 0.4285, 0, 0.1831], ["Sb", "4i", 0.0439, 0, 0.8982], ["Sb", "4i", 0.352, 0, 0.3449]], "relaxed_in": "r²SCAN+rVV10", "starting_structure": "a guess, made by putting other elements into a known structure and scaling its cell"}, "values": {"sites": {"Ra1": {"Vzz_1e21_V_per_m2": -21.7, "asymmetry": 0.11}, "Ra2": {"Vzz_1e21_V_per_m2": -17.0, "asymmetry": 0.37}, "Ni": {"Vzz_1e21_V_per_m2": 1.92, "asymmetry": 0.87, "isotope": "61Ni", "quadrupole_coupling_size_MHz": 7.53, "highest_NQR_line_MHz": 4.21}, "Sb1": {"Vzz_1e21_V_per_m2": 31.7, "asymmetry": 0.24, "Vzz_axis": "at 63° to its shortest bond (to Ni)", "isotope": "121Sb", "quadrupole_coupling_size_MHz": 416, "highest_NQR_line_MHz": 123}, "Sb2": {"Vzz_1e21_V_per_m2": 12.7, "asymmetry": 0.44, "Vzz_axis": "along b", "isotope": "121Sb", "quadrupole_coupling_size_MHz": 167, "highest_NQR_line_MHz": 48.3}}}, "ground_state": {"method": "r²SCAN+rVV10", "program": "our DFT code", "energy_above_hull_meV_per_atom": 110, "magnetic_order": "none"}, "notes_on_the_results": {"notes": ["By Löwdin's projections, Sb1's p orbital along the axis of Vzz holds 1.00 electrons, and the two across it 1.33 each on average; Sb2's p orbital along the axis of Vzz holds 1.19 electrons, and the two across it 1.30 each on average. These counts move charge from anions to cations, so they compare only between sites with like neighbours, and to about 0.03 electron. In our tests such counts followed large changes of a gradient, but not always those of about 10%.", "At Ra1, Ra2 and Ni, a coarser mesh of k-points may change the gradient by up to a quarter, or by 0.04 × 10²¹ V/m² where it is small.", "Where the asymmetry is near 1, Vzz's sign and axis say little."]}, "run_times": {"this_property": ["Our DFT code, r²SCAN+rVV10 single point with electric field gradients, 2 runs (10 atoms): 69 s (625 k-points) and 2.5 min (1,152 k-points) on 16 vCPUs (Intel Xeon).", "Our DFT code, r²SCAN+rVV10 single point (10 atoms, 288 k-points): 70 s on 16 vCPUs (Intel Xeon).", "Together these used 77 vCPU-minutes."]}}